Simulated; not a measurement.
{"material": "Lu₃Si₅ on CdZnTe₂(001)", "family": "semiconductors under one contact", "design": {"semiconductor": "CdZnTe2", "face": "(001)", "contact": "Lu3Si5"}, "name": "Lu₃Si₅ on CdZnTe₂(001)", "semiconductor": "CdZnTe2", "semiconductor_face": "(001)", "contact": "Lu3Si5", "contact_structure": "AlB₂ type with ordered vacancies", "contact_space_group": "P-62m", "spin": "none, so any magnetic order is left out", "terminating_element": null, "segregated_element": null, "method": "Periodic cells of alternating semiconductor and contact, each with two interfaces and its own orientation of the contact, which takes the strain. The learned potential PET-MAD chose each cell's endings and arrangement. Our DFT code then relaxed all but the semiconductor's middle in r²SCAN (PAW, 480 eV). A barrier joins r²SCAN's Fermi level to the bulk's HSE06 band edges through the electrostatic potential in that middle, with spin–orbit coupling in the valence edge. It and the interface energy are means of the cell's two interfaces. The interface energy is against the bulk semiconductor and the strained contact, whose strain energy is the learned potential's, at the chemical potentials given, which are in the middle of any range that is left free, and against the pure element for any added atoms. That with no reservoir has each cell at the potentials that favour it least, of those that the two crystals allow with the difference between the two mixed elements held as given. A relaxation has settled once its forces are under 0.12 eV/Å and the next step promises under 0.03 eV, or once they are under 0.35 eV/Å and two steps have gained under 0.03 eV.", "check_against_measurements": {"summary": "The calculated electron barriers were compared with 84 published values, for cleanly laid metals and a few silicides on 16 semiconductors, and their difference between two semiconductors under one contact was 0.42 eV off (root mean square), or 0.38 eV without two partly finished cases. Diamond, SiC, GaN and ZnO were then set aside, as their barriers had been 0.6 to 1.2 eV off in separate checks of changing the contact, and on the other eleven it was 0.30 eV off, against 0.58 eV for predicting none, with barriers that were 0.16 eV too low on average, and nearly 0.4 eV on ZnS, ZnTe and CdTe. The difference between two contacts on one III–V crystal was worse than predicting none, and so was that between two nitrides or other such compounds on Si or Ge. On Ge, counting a later comparison, six of the seven contacts that were calculated under 0.35 eV measure 0.49 to 0.60. The ordered alloys, InAs, GaSb, AlSb, AlP, BP, BAs, BeTe, CdSe, the polar faces of CdS, compound contacts on any of these but Si and Ge, hole barriers, interface energies and the effect of changing the face are unchecked.", "properties": {"electron barrier": {"bar": "missed, with an error in a change of 0.42 eV, against a bar of 0.40 and 1.50 for predicting no change, once two partly finished cases are counted", "least_change_taken_as_resolved": "0.45 eV"}}, "failed": {"a barrier's change between two contacts on one III–V crystal": "an error in a change of 0.22 eV, against a bar of 0.40 and 0.17 for predicting no change", "a barrier's change between two nitrides or other such compounds on Si or Ge": "an error in a change of 0.36 eV, against a bar of 0.40 and 0.26 for predicting no change"}}, "known_limit": "Where our DFT code holds a lanthanide's 4f shell in the core, it uses pslibrary's PAW files with an added f projector. That projector was set by agreement with VASP, so a repeat in VASP isn't wholly independent.", "notes": ["the 4f electrons of Lu are held in the core, as for a trivalent atom", "every interface is clean and at 0 K; the search lets the outer 3 to 4 Å of each crystal mix, which for a reactive metal can take up most or all of the contact, as that may be only 11 Å thick", "the search is short and can miss the lowest arrangement, and the barriers have no image lowering or band bending", "the k-mesh is shifted to leave out the zone's centre, so states at a band's very edge aren't sampled; a negative barrier means that the Fermi level lies in the band, and its size is rough", "VASP supplied the band edges' small steps from the k-mesh to the true extrema, and the spin–orbit shift", "the two mixed elements' chemical potentials differ as the energies of formation of CdTe and ZnTe do, or as nearly as the contact allows", "CdZnTe₂ is an ordered crystal, which stands for the alloy with equal parts", "a parent compound's calculated gap is 0.2 to 0.4 eV too narrow, so this crystal's is probably narrower than the real alloy's"], "caution": "Some of these results are doubtful; see the notes after them.", "electron_barrier_eV": 0.64, "hole_barrier_eV": 0.84, "hse06_band_gap_eV": 1.48, "interface_energy_J_per_m2": -0.15, "interface_energy_with_no_reservoir_J_per_m2": 0.53, "values_are": "means over the cells", "cells_without_a_result": 0, "barrier_standard_error_eV": 0.22, "barrier_standard_error_is": "from the difference between a cell's two interfaces", "chemical_potentials_against_the_elements_eV": {"Cd": -0.56, "Zn": -0.56, "Te": -0.56, "Lu": -0.87, "Si": -0.52}, "cells": [{"contact_face": "(10-10)", "contact_strains_percent": [3.8, -2.0], "area_angstrom2": 79.8, "formula": "Cd16Lu22Si28Te36Zn16", "electron_barrier_eV": 0.64, "hole_barrier_eV": 0.84, "interface_energy_J_per_m2": -0.15, "rough_electron_barriers_at_the_semiconductors_upper_and_lower_faces_from_the_field_in_its_middle_eV": [0.41, 0.86], "k_mesh": [4, 2, 1], "largest_force_eV_per_angstrom": 0.036, "relaxation_settled": true, "thickest_mixed_layer_angstrom": 1.7, "contact_atoms": 50, "contact_atoms_over_3.6_angstrom_from_the_semiconductors": 33, "structure_from_the_learned_potential": {"lattice_angstrom": [[4.468, 4.468, 0.0], [-8.936, 8.936, 0.0], [-1.62, -1.032, 40.41]], "species": ["Lu", "Lu", "Lu", "Si", "Si", "Si", "Si", "Si", "Si", "Si", "Lu", "Lu", "Lu", "Cd", "Te", "Te", "Te", "Te", "Lu", "Cd", "Cd", "Cd", "Te", "Te", "Te", "Te", "Zn", "Zn", "Zn", "Zn", "Te", "Te", "Te", "Te", "Cd", "Cd", "Cd", "Cd", "Te", "Te", "Te", "Te", "Zn", "Zn", "Zn", "Zn", "Te", "Te", "Te", "Te", "Cd", "Cd", "Cd", "Cd", "Te", "Te", "Te", "Te", "Zn", "Zn", "Zn", "Zn", "Te", "Te", "Te", "Te", "Cd", "Cd", "Cd", "Cd", "Te", "Te", "Te", "Te", "Zn", "Zn", "Zn", "Te", "Te", "Te", "Te", "Lu", "Zn", "Lu", "Lu", "Si", "Si", "Si", "Si", "Si", "Si", "Lu", "Lu", "Lu", "Lu", "Lu", "Lu", "Si", "Si", "Si", "Si", "Si", "Si", "Lu", "Lu", "Lu", "Si", "Si", "Si", "Si", "Si", "Si", "Si", "Si", "Si", "Lu", "Lu", "Lu"], "cartesian_positions_angstrom": [[1.983, 2.806, -17.049], [-1.019, 5.793, -17.002], [-4.005, 8.785, -17.018], [-3.969, 11.766, -16.927], [1.875, 5.646, -16.702], [-1.17, 8.659, -16.666], [-3.97, 5.87, -16.466], [-0.902, 2.852, -16.441], [-6.736, 9.006, -16.31], [-5.026, 10.736, -15.152], [-3.354, 3.435, -15.065], [4.11, 4.77, -15.006], [-2.037, 10.914, -14.993], [-0.346, 5.194, -14.12], [-7.061, 8.67, -12.871], [2.16, 4.504, -12.723], [-2.634, 9.095, -12.643], [-2.622, 4.399, -12.427], [-5.114, 10.956, -12.329], [-2.196, 6.812, -10.991], [-2.069, 2.132, -10.763], [-2.151, 11.118, -10.691], [-4.632, 11.202, -9.364], [0.315, 2.216, -9.422], [0.004, 6.652, -9.269], [-4.369, 6.731, -9.18], [0.011, 8.877, -7.802], [-4.477, 9.013, -7.801], [-0.017, 0.129, -7.874], [-0.004, 4.324, -7.872], [-2.234, 8.936, -6.376], [-6.702, 8.936, -6.376], [2.234, 4.468, -6.376], [-2.234, 4.468, -6.376], [-2.234, 6.702, -4.653], [-6.702, 6.702, -4.653], [2.234, 2.234, -4.653], [2.234, 6.702, -4.653], [0.0, 6.702, -2.929], [-4.468, 6.702, -2.929], [-4.468, 11.169, -2.929], [0.0, 2.234, -2.929], [0.0, 8.936, -1.464], [-4.468, 8.936, -1.464], [0.0, 0.0, -1.464], [0.0, 4.468, -1.464], [-2.234, 8.936, 0.0], [-6.702, 8.936, 0.0], [2.234, 4.468, 0.0], [-2.234, 4.468, 0.0], [-2.234, 6.702, 1.724], [-6.702, 6.702, 1.724], [2.234, 2.234, 1.724], [2.234, 6.702, 1.724], [0.0, 6.702, 3.447], [-4.468, 6.702, 3.447], [-4.468, 11.169, 3.447], [0.0, 2.234, 3.447], [0.0, 8.936, 4.912], [-4.468, 8.936, 4.912], [0.0, 0.0, 4.912], [0.0, 4.468, 4.912], [-2.234, 8.936, 6.376], [-6.702, 8.936, 6.376], [2.234, 4.468, 6.376], [-2.234, 4.468, 6.376], [-2.201, 6.706, 8.0], [-7.038, 6.686, 8.109], [2.298, 2.205, 8.224], [2.523, 6.702, 8.059], [0.126, 6.924, 9.529], [-4.539, 6.685, 9.508], [-4.549, 11.222, 10.109], [-0.023, 2.23, 10.162], [0.404, 4.685, 10.681], [-4.412, 8.791, 10.996], [-4.361, 4.659, 11.061], [-2.062, 8.478, 12.294], [1.639, 4.896, 12.925], [-2.682, 4.745, 13.158], [-5.829, 7.994, 13.214], [-0.654, 2.687, 13.429], [-7.457, 9.726, 14.26], [-0.417, 6.893, 14.263], [-3.441, 9.959, 14.404], [-4.106, 12.336, 15.91], [1.995, 6.237, 15.894], [-1.089, 9.277, 15.896], [0.25, 4.562, 16.003], [-2.76, 7.609, 16.059], [-5.759, 10.634, 16.096], [-2.644, 4.721, 16.244], [-5.621, 7.736, 16.289], [0.348, 1.793, 16.57], [2.57, 4.008, 17.889], [-0.427, 6.977, 17.888], [-3.388, 9.937, 17.945], [-7.868, 8.401, 18.101], [-1.986, 2.51, 18.091], [-4.896, 5.456, 18.058], [-6.219, 10.097, 18.425], [-0.294, 4.166, 18.348], [-3.24, 7.116, 18.388], [0.205, 1.668, 19.9], [-2.746, 4.663, 19.885], [-5.707, 7.605, 19.882], [-4.56, 11.763, 19.895], [1.373, 5.813, 19.875], [-1.539, 8.8, 19.878], [-6.248, 10.078, 21.268], [-0.287, 4.144, 21.362], [-3.252, 7.112, 21.382], [-7.906, 8.411, 21.748], [-1.958, 2.486, 21.722], [-4.916, 5.449, 21.724], [2.538, 4.016, 21.78], [-0.423, 6.97, 21.842], [-3.374, 9.926, 21.795]]}, "structure_relaxed_in_r2scan": {"lattice_angstrom": [[4.468, 4.468, 0.0], [-8.936, 8.936, 0.0], [-1.63, -1.04, 40.452]], "species": ["Lu", "Lu", "Lu", "Si", "Si", "Si", "Si", "Si", "Si", "Si", "Lu", "Lu", "Lu", "Cd", "Te", "Te", "Te", "Te", "Lu", "Cd", "Cd", "Cd", "Te", "Te", "Te", "Te", "Zn", "Zn", "Zn", "Zn", "Te", "Te", "Te", "Te", "Cd", "Cd", "Cd", "Cd", "Te", "Te", "Te", "Te", "Zn", "Zn", "Zn", "Zn", "Te", "Te", "Te", "Te", "Cd", "Cd", "Cd", "Cd", "Te", "Te", "Te", "Te", "Zn", "Zn", "Zn", "Zn", "Te", "Te", "Te", "Te", "Cd", "Cd", "Cd", "Cd", "Te", "Te", "Te", "Te", "Zn", "Zn", "Zn", "Te", "Te", "Te", "Te", "Lu", "Zn", "Lu", "Lu", "Si", "Si", "Si", "Si", "Si", "Si", "Lu", "Lu", "Lu", "Lu", "Lu", "Lu", "Si", "Si", "Si", "Si", "Si", "Si", "Lu", "Lu", "Lu", "Si", "Si", "Si", "Si", "Si", "Si", "Si", "Si", "Si", "Lu", "Lu", "Lu"], "cartesian_positions_angstrom": [[2.048, 2.808, -17.141], [-1.01, 5.812, -17.011], [-3.999, 8.84, -17.117], [-4.009, 11.734, -16.995], [1.885, 5.63, -16.72], [-1.173, 8.673, -16.644], [-3.965, 5.891, -16.491], [-0.888, 2.832, -16.494], [-6.818, 8.912, -16.513], [-5.01, 10.739, -15.173], [-3.363, 3.41, -15.062], [4.133, 4.704, -15.005], [-2.114, 10.951, -14.986], [-0.373, 5.303, -14.066], [-7.043, 8.699, -12.84], [2.179, 4.473, -12.736], [-2.588, 9.092, -12.629], [-2.588, 4.38, -12.433], [-5.067, 10.92, -12.362], [-2.203, 6.802, -10.976], [-2.044, 2.08, -10.794], [-2.146, 11.125, -10.694], [-4.63, 11.213, -9.362], [0.316, 2.226, -9.406], [0.024, 6.647, -9.275], [-4.367, 6.731, -9.166], [0.009, 8.868, -7.81], [-4.48, 9.03, -7.818], [-0.018, 0.135, -7.882], [-0.012, 4.328, -7.873], [-2.234, 8.936, -6.376], [-6.702, 8.936, -6.376], [2.234, 4.468, -6.376], [-2.234, 4.468, -6.376], [-2.234, 6.702, -4.653], [-6.702, 6.702, -4.653], [2.234, 2.234, -4.653], [2.234, 6.702, -4.653], [0.0, 6.702, -2.929], [-4.468, 6.702, -2.929], [-4.468, 11.169, -2.929], [0.0, 2.234, -2.929], [0.0, 8.936, -1.464], [-4.468, 8.936, -1.464], [0.0, 0.0, -1.464], [0.0, 4.468, -1.464], [-2.234, 8.936, 0.0], [-6.702, 8.936, 0.0], [2.234, 4.468, 0.0], [-2.234, 4.468, 0.0], [-2.234, 6.702, 1.724], [-6.702, 6.702, 1.724], [2.234, 2.234, 1.724], [2.234, 6.702, 1.724], [0.0, 6.702, 3.447], [-4.468, 6.702, 3.447], [-4.468, 11.169, 3.447], [0.0, 2.234, 3.447], [0.0, 8.936, 4.912], [-4.468, 8.936, 4.912], [0.0, 0.0, 4.912], [0.0, 4.468, 4.912], [-2.234, 8.936, 6.376], [-6.702, 8.936, 6.376], [2.234, 4.468, 6.376], [-2.234, 4.468, 6.376], [-2.209, 6.705, 7.996], [-7.03, 6.68, 8.1], [2.3, 2.207, 8.207], [2.529, 6.704, 8.055], [0.127, 6.95, 9.507], [-4.535, 6.688, 9.512], [-4.542, 11.228, 10.084], [-0.017, 2.251, 10.146], [0.423, 4.718, 10.656], [-4.408, 8.803, 10.992], [-4.363, 4.66, 11.08], [-2.067, 8.47, 12.299], [1.598, 4.894, 12.932], [-2.707, 4.747, 13.197], [-5.808, 8.024, 13.225], [-0.672, 2.678, 13.39], [-7.5, 9.722, 14.245], [-0.44, 6.888, 14.253], [-3.461, 9.906, 14.416], [-4.124, 12.311, 15.948], [1.982, 6.225, 15.924], [-1.093, 9.27, 15.928], [0.236, 4.56, 16.029], [-2.769, 7.593, 16.073], [-5.765, 10.624, 16.13], [-2.64, 4.716, 16.277], [-5.64, 7.739, 16.325], [0.341, 1.781, 16.584], [2.557, 4.013, 17.898], [-0.42, 6.992, 17.876], [-3.38, 9.936, 17.932], [-7.878, 8.396, 18.126], [-1.991, 2.509, 18.111], [-4.894, 5.456, 18.086], [-6.224, 10.082, 18.46], [-0.321, 4.17, 18.378], [-3.236, 7.119, 18.439], [0.166, 1.65, 19.902], [-2.791, 4.642, 19.93], [-5.727, 7.558, 19.89], [-4.562, 11.756, 19.9], [1.389, 5.842, 19.913], [-1.512, 8.823, 19.901], [-6.252, 10.075, 21.262], [-0.274, 4.148, 21.371], [-3.26, 7.114, 21.406], [-7.899, 8.421, 21.695], [-1.955, 2.498, 21.738], [-4.916, 5.454, 21.741], [2.568, 4.032, 21.85], [-0.42, 6.988, 21.93], [-3.361, 9.944, 21.863]]}}], "notes_on_the_results": {"notes": ["in cell 1 the two interfaces together are rich in the semiconductor's anions, as the search could choose among a face's endings and add atoms; a real contact with fewer to draw on could have another barrier", "in its cell the two crystals have mixed, so the interface isn't abrupt: the barrier there is that of the mixed layer found, and not of the contact's own crystal and face, and the interface energy includes the heat of that reaction, as far as this thin cell and short search let it go", "the search could add or remove atoms at the chemical potentials given, as if from a reservoir, and the interface energy includes what that gained; had the two crystals been their only source, with pure elements left over or the alloy's proportions shifted, the same cells would give 0.53 J/m², or less if those elements reacted in turn", "along (001) this ordered alloy is a stack of pure planes, and the search tried only three of each face's four endings, so which parent compound's layer meets the contact, and a surplus of up to a plane, may come from that limit or from only a slight preference"]}, "run_times": ["structure search with the learned potential PET-MAD (118 atoms): 609 s on 16 vCPUs (AMD EPYC).", "r²SCAN relaxation in our DFT code (118 atoms): 1,270 s on 16 vCPUs (AMD EPYC).", "r²SCAN single point in our DFT code (118 atoms): 911 s on 16 vCPUs (Intel Xeon)."]}